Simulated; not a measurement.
{"formula": "K5MnCl8", "space_group": "Cmmm", "property": "band gap", "method": {"name": "HSE06, without phonons or spin–orbit coupling", "program": "dft", "known_error": "In our tests on 44 magnetic insulators of 3d metals, HSE06 missed the measured gap, mostly an edge of absorption, by 0.7 eV on average, and was usually too wide."}, "notes": ["The least direct gap is taken within one spin.", "HSE06's band edges were sought on its k-mesh, at points where the ground state's bands lie at or near their edges, and where its own levels pointed to a narrower gap. So a place that symmetry doesn't fix is usually taken from those bands, and is only rough.", "Coordinates of k are in the reciprocal axes of the conventional cell.", "The remaining notes are on the crystal's structure and ground state.", "r²SCAN+U+rVV10 can choose the wrong magnetic order, or give one to a crystal that really has none."], "caution": "The crystal's structure or ground state is in some doubt; see the notes after the results.", "values": {"band_gap_eV": 2.01, "gap_type": "indirect, but nearly direct", "valence_top_at": "zone-boundary point k = (0, 0, 0.5)", "conduction_bottom_at": "zone-boundary point k = (0.5, 0.5, 0.5)", "least_direct_gap_eV": 2.02, "least_direct_gap_at": "near k = (0.4, 0, 0.5)", "sizes_of_the_largest_moments_within_atomic_spheres_μB": {"Mn": 3.77}}, "structure": {"cell": {"a": 8.676, "b": 12.358, "c": 8.627}, "sites": [["K", "2a", 0, 0, 0], ["K", "8m", 0.25, 0.25, 0.2537], ["Mn", "2d", 0, 0, 0.5], ["Cl", "4i", 0, 0.246, 0], ["Cl", "4j", 0, 0.2125, 0.5], ["Cl", "8o", 0.191, 0, 0.3097]], "relaxed_in": "r²SCAN+U+rVV10 (U = 1.7 eV on Mn)", "starting_structure": "a calculated one, made by putting other elements into a structure from the Materials Project or the Crystallography Open Database and relaxing it with the learned potential PET-OMat"}, "ground_state": {"method": "r²SCAN+U+rVV10", "program": "dft", "energy_above_hull_meV_per_atom": 50, "band_gap_eV": 0.9, "magnetic_order": "ferromagnetic", "kind_of_order_is_decided_in_this_method": false}, "notes_on_the_results": {"notes": ["Both edges belong to the majority spin.", "The remaining notes are on the crystal's structure and ground state.", "The magnetic order is undecided, since the lowest states are too close to rank with confidence. The spins lie 7.5 Å or more apart and hardly couple, so they would be paramagnetic at all but the lowest temperatures."]}, "run_times": {"this_property": ["HSE06 single point with band energies (14 atoms, 3×3×3 k-mesh, bands at 7 k-points, spin-polarised): 56 s on 16 vCPUs (Intel Xeon)."]}}